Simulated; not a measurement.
{"formula": "SnMoF6", "space_group": "C2/m", "property": "surface energy and band edges", "of": {"face": "(0 0 1)", "termination": "half a plane of Sn, with F at 0.75 Å beneath it as cut"}, "method": {"name": "r²SCAN+U (U = 2.7 eV on Mo) on a slab", "program": "dft"}, "notes": ["The cut leaves half of one plane on each side, and a face that ends in a whole plane can have very different values.", "The cut breaks 9.7 Sn–F (2.33 to 2.42 Å) bonds per nm², for the two new faces together.", "The slab is bare and stoichiometric. A learned potential (PET-OMat) chose its cut and starting positions, from which r²SCAN+U relaxed it, with its middle held.", "The values leave out spin–orbit coupling.", "The remaining notes are on the crystal's structure and ground state.", "The gap in r²SCAN+U may be too narrow, but a U on Mo or W can also open a gap in a crystal that is really a metal.", "r²SCAN+U can choose the wrong magnetic order, or give one to a crystal that really has none.", "With a U, an order of the d orbitals can distort a crystal far more than it really does."], "caution": "Some of these results are doubtful; see the notes after them.", "values": {"surface_energy_J_per_m2": null, "ionisation_energy_eV": null, "electron_affinity_eV": null}, "structure": {"cell": {"a": 10.063, "b": 6.146, "c": 5.895, "beta": 124.87}, "sites": [["Sn", "2a", 0, 0, 0], ["Mo", "2d", 0, 0.5, 0.5], ["F", "4i", 0.2717, 0, 0.1553], ["F", "8j", 0.0593, 0.2761, 0.3397]], "relaxed_in": "r²SCAN+U (U = 2.7 eV on Mo)", "starting_structure": "a calculated one, made by putting other elements into a structure from the Materials Project or the Crystallography Open Database and relaxing it with the learned potential PET-OMat", "slab": {"atoms": 48, "thickness_A": 14.5, "surface_cell": {"a": 5.9, "b": 10.5, "gamma": 92.8}}}, "ground_state": {"method": "r²SCAN+U", "program": "dft", "energy_above_hull_meV_per_atom": 144, "magnetic_order": "ferromagnetic", "kind_of_order_is_decided_in_this_method": false}, "notes_on_the_results": {"notes": ["More than 3.5 Å below the face, neighbouring atoms move 1.2 Å against each other as the slab relaxes, so it may no longer be a piece of this crystal. So its figures are unreliable, and none is given as a value.", "In the slab, the orbitals that have a U started from the crystal's own filling. The free atoms were slightly shaken. Some or all of the outer Mo ions ended in another filling than the crystal's. The outer ions' other fillings weren't searched, and one may lie lower.", "The remaining notes are on the crystal's structure and ground state.", "The crystal's relaxation moved far from the starting structure.", "The crystal's relaxation began in space group Fm-3m with 8 atoms in the primitive cell, and didn't keep that symmetry.", "The magnetic order is undecided, since the lowest states are too close to rank with confidence.", "The gap depends on the order: in r²SCAN+U and on the same k-points, another state, with opposed spins and no net moment, has a gap that is 0.13 eV wider."], "on_the_method": {"known_error": "None applies, since it gives no value."}}, "run_times": {"this_property": ["The learned potential PET-OMat, first guess at the structure, which DFT may not use (8 atoms): 11 s on 4 vCPUs (AMD EPYC).", "The learned potential PET-OMat, screening and relaxations of candidate slabs, 3 runs (at most 96 atoms): from 1.8 min (1 face) to 9.1 min (13 faces) on 16 vCPUs, summing to 13 min.", "r²SCAN+U relaxation in a fixed cell, 6 runs (spin-polarised): from 24 s (8 atoms, 96 k-points, 6 steps) to 4.5 min (24 atoms, 9 k-points, cell with vacuum, 26 steps) on 16 vCPUs, summing to 14 min.", "r²SCAN+U single point, 2 runs (8 atoms, 96 k-points, spin-polarised): 14 to 15 s each on 4 vCPUs (AMD EPYC).", "r²SCAN+U single point, 4 runs (spin-polarised): from 11 s (16 atoms, 40 k-points) to 76 s (48 atoms, 8 k-points, cell with vacuum) on 16 vCPUs (Intel Xeon), summing to 3.2 min.", "r²SCAN+U single point with band energies (8 atoms, 48 k-points, bands at 1 k-point, spin-polarised): 9 s on 4 vCPUs (AMD EPYC).", "HSE06 single point, 2 runs (8 atoms, 48 k-points, spin-polarised): 21 to 29 s each on 16 vCPUs (Intel Xeon).", "PBEsol+U single point, 2 runs (8 atoms, 16 k-points, spin-polarised): 5 to 7 s each on 4 vCPUs (AMD EPYC).", "PBEsol+U search for the lowest filling of the orbitals (8 atoms, 16 k-points, spin-polarised, light settings): 22 s on 4 vCPUs (AMD EPYC).", "Together these used 8.4 vCPU-hours.", "These runs were for 3 cuts of its faces together."]}}